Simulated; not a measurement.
{"formula": "La9In2Al", "space_group": "P4/mmm", "property": "magnetic moments under pressure", "method": {"name": "r²SCAN, from cells of slightly less and more volume with the shape and atoms relaxed, at 0 K", "program": "dft", "known_error": "In our tests of r²SCAN on three strongly magnetic metals, the net moment's fall with pressure was within 12% of the measured one in two of them, but three times too small in YFe₂, and in 29 crystals whose d ln m/d ln V was 1 or more, another meta-GGA found no magnetic order in half, and typically differed by a factor of two in the rest."}, "caution": "The crystal's structure or ground state is in some doubt; see the notes after the results.", "values": {"log_moment_slope_with_log_volume": 12.8, "hydrostatic_bulk_modulus_GPa": 37.1}, "structure": {"cell": {"a": 5.046, "c": 15.173}, "sites": [["La", "1a", 0, 0, 0], ["La", "2e", 0, 0.5, 0.5], ["La", "2g", 0, 0, 0.3302], ["La", "4i", 0, 0.5, 0.1619], ["In", "2h", 0.5, 0.5, 0.3321], ["Al", "1c", 0.5, 0.5, 0]], "relaxed_in": "r²SCAN", "starting_structure": "a calculated one from the Alexandria database"}, "ground_state": {"method": "r²SCAN", "program": "dft", "energy_above_hull_meV_per_atom": 17, "magnetic_order": "ferromagnetic", "kind_of_order_is_decided_in_this_method": false}, "notes_on_the_results": {"notes": ["With 2% less and more volume (steps of 0.02 in ln V), and the shape and atoms relaxed, in the same magnetic order, the pressure changes by +0.78 and −0.70 GPa, which is a bulk modulus of 37.1 GPa. Each 1% of volume changes a by 0.34% and c by 0.32%.", "The integral of the spin density's size, which is 0.17 μB per atom, changes by −22.17% when squeezed and by +29.13% when stretched, so d ln m/d ln V is 12.82. The net moment changes by −0.417 and +0.538 μB per formula unit.", "The remaining notes are on the crystal's structure and ground state.", "The magnetic order is undecided, since the lowest states are too close to rank with confidence. DFT often gives a metal weak moments that the real one lacks, so this one's may not be real."]}, "run_times": {"this_property": ["r²SCAN relaxation in a fixed cell, 5 runs (12 atoms, 256 k-points, spin-polarised): from 48 s (2 steps) to 3.6 min (3 steps) on 16 vCPUs, summing to 9.4 min."]}}